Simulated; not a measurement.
{"formula": "Mg7(HPO4)4(PO4)2", "space_group": "P-1", "property": "refractive index and optical absorption", "method": {"name": "r²SCAN by independent particles, moved to HSE06's gap, without excitons, local fields, phonons or spin–orbit coupling", "program": "dft", "known_error": "In our tests on 54 crystals with direct gaps over 1.2 eV, it missed the refractive index measured below the gap by 3% on average, while Abbe numbers were about a quarter too high, and absorption near the edge was often only half the measured."}, "notes": ["The onsets share the error of HSE06's gap. In our tests on 19 crystals other than halides to which it gave over 6 eV, HSE06 missed the measured gap, mostly an edge of absorption, by 0.65 eV on average, and was usually too narrow.", "The remaining notes are on the crystal's structure and ground state.", "The gap in r²SCAN is typically 20 to 30% too narrow, by our tests."], "structure": {"cell": {"a": 6.425, "b": 7.84, "c": 9.431, "alpha": 104.58, "beta": 108.54, "gamma": 101.08}, "sites": [["Mg", "1a", 0, 0, 0], ["Mg", "2i", 0.0534, 0.7108, 0.5142], ["Mg", "2i", 0.2762, 0.8088, 0.2848], ["Mg", "2i", 0.3839, 0.4574, 0.1097], ["H", "2i", 0.1775, 0.875, 0.8064], ["H", "2i", 0.3657, 0.4192, 0.5621], ["P", "2i", 0.0891, 0.5815, 0.8281], ["P", "2i", 0.2276, 0.1465, 0.777], ["P", "2i", 0.4104, 0.2328, 0.372], ["O", "2i", 0.0193, 0.1762, 0.6622], ["O", "2i", 0.059, 0.5456, 0.6536], ["O", "2i", 0.1094, 0.7866, 0.9048], ["O", "2i", 0.1236, 0.5398, 0.1641], ["O", "2i", 0.2006, 0.9321, 0.7211], ["O", "2i", 0.2211, 0.1879, 0.9438], ["O", "2i", 0.2621, 0.05, 0.2408], ["O", "2i", 0.2672, 0.2976, 0.4753], ["O", "2i", 0.3073, 0.5382, 0.9144], ["O", "2i", 0.379, 0.7886, 0.5079], ["O", "2i", 0.4525, 0.2431, 0.7705], ["O", "2i", 0.4744, 0.385, 0.3078]], "relaxed_in": "r²SCAN", "starting_structure": "a measured one from the Crystallography Open Database"}, "values": {"refractive_index_at_long_wavelengths": 1.59, "electronic_permittivity": 2.53, "refractive_index_at_589_nm": 1.6, "refractive_index_at_589_nm_by_polarisation": {"at 22° from a": 1.58, "at 35° from c": 1.6, "at 35° from b": 1.61}, "birefringence_at_long_wavelengths": 0.031, "birefringence_at_589_nm": 0.032, "abbe_number": 90, "onset_of_direct_absorption_at_1_per_μm_eV": 8.08, "onset_above_band_gap_eV": 0.85, "onset_of_direct_absorption_at_10_per_μm_eV": 9.1, "direct_absorption_at_589_nm_per_μm": 0, "efficiency_of_an_ideal_solar_cell_0.5_μm_thick_by_direct_absorption_percent": 0.0}, "ground_state": {"method": "r²SCAN", "program": "dft", "energy_above_hull_meV_per_atom": 0, "magnetic_order": "none"}, "notes_on_the_results": {"notes": ["Every transition is moved up by 1.18 eV, which makes the least direct gap 7.34 eV, as in HSE06. The band gap in HSE06 is 7.23 eV, and without phonons nothing is absorbed between the two.", "The transition across r²SCAN's least direct gap, at Γ, is forbidden or nearly so: its Kane energy 2|p|²/m is under 0.01 eV. The first transition at that point whose mean Kane energy is 1 eV or more lies 1.09 eV higher.", "Direct absorption that is under 1 per μm, but can still matter in a thick piece, begins at the least direct gap of 7.34 eV.", "Some polarisation reaches 1 per μm at 7.90 eV, and at 8.40 eV all of them do, a spread of 0.51 eV. The first polarisation lies at 52° from b and the last at 25° from c, 89° apart.", "Up to 14 eV, the mean ε₂, smoothed, has a peak of 3.0 at 12.2 eV."]}, "run_times": {"this_property": ["HSE06 single point with band energies (41 atoms, 12 k-points, bands at 6 k-points): 34 s on 16 vCPUs (AMD EPYC).", "r²SCAN single point with independent-particle optics, 2 runs (41 atoms, 45 k-points): 20 s (1 k-point for the optics, 73 empty bands) and 15 min (107 empty bands) on 16 vCPUs.", "Together these used 4.2 vCPU-hours."]}}